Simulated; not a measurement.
{"material": "amorphous Ge₂₀Te₅₁Se₂₉", "family": "selector and phase-change alloys", "design": {"base": "Te", "second": "Ge", "second_percent": 20, "third": "Se", "third_percent": 29, "fourth": null, "fourth_percent": 0}, "nominal_atomic_percent": {"Ge": 20.0, "Se": 29.0, "Te": 51.0}, "method": "One cell of this glass, which learned potentials quenched from the melt and DFT then relaxed. One cell's values scatter about the glass's. The melts were cooled under a load, which was chosen to bring six trial glasses near their measured densities. So fast a quench leaves more disorder than a real glass has, and the composition may really crystallise or unmix. VASP then calculated the cells in r²SCAN+rVV10 at one k-point, without spin. A cell counts as relaxed if no force is over 0.15 eV/Å. A learned potential proposes how the ions follow a strain or a field, and directions in which it slides are pinned. That can leave one cell's modulus a fifth too high. The moduli are Voigt's averages, an upper bound. Neighbours are counted within 0.4 Å of the sum of their covalent radii but not across four-membered rings, and their means are over the atoms. The mean bond length averages each kind of bond's median. The formation energy is from the elements' crystals and molecules, whose runs had their own cutoff and k-meshes, with no correction. The electrons' responses are plain r²SCAN's. The spectrum is of independent electrons on a finer mesh, with the empty bands raised by HSE06's shift. Tauc's line is fitted where α is 100,000 to 400,000 per cm. The index is at 1550 nm, from that spectrum alone. The index leaves out the defects' absorption, below the Tauc gap or under 0.25 eV in r²SCAN. A nearly gapless cell's index can be a fifth from the others'.", "check_against_measurements": {"summary": "Against measurements on chalcogenide films and glasses, this method's mean error, and its root-mean-square error in a change, were: density 3% low and 4% (32 cases, and 1 with no value); Young's modulus 14% low and 20% (32 cases); index 7% high and 11% (18 cases); dielectric constant κ 4% high and 24% (8 cases, and 2 with no value); Tauc gap 22% low and 29% (27 cases). Over amorphous materials of all sorts, they were 1% high and 2% for 50 bond lengths, and 1% high and 13% for 53 coordination numbers. Between like materials the Tauc gap did no better than predicting no change. There were too few cases to judge dielectric constant κ. No formation energy or thermal conductivity was compared.", "properties": {"density": {"bar": "met", "least_change_taken_as_resolved": "10%"}, "Young's modulus": {"bar": "missed, with an error in a change of 20%, against a bar of 13% and 44% for predicting no change", "least_change_taken_as_resolved": "22%"}, "refractive index": {"bar": "missed, with an error in a change of 11%, against a bar of 3.5% and 22% for predicting no change", "least_change_taken_as_resolved": "13%"}, "mean bond length": {"bar": "missed, with an error in a change of 2.7% among films, against a bar of 2% and 22% for predicting no change", "least_change_taken_as_resolved": "4%"}, "mean coordination number": {"bar": "missed, with an error in a change of 13% (15% among films), against a bar of 10% and 69% for predicting no change", "least_change_taken_as_resolved": "17%"}}, "failed": {"Tauc gap, between like materials": "an error in a change of 29%, against a bar of 9% and 24% for predicting no change"}}, "atoms_in_the_cell": {"Ge": 20, "Se": 29, "Te": 51}, "density_g_per_cm3": 5.143, "youngs_modulus_gpa": 19.848, "mean_coordination": 2.42, "mean_bond_length_angstrom": 2.572, "formation_energy_ev_per_atom": -0.029, "refractive_index": 3.876, "tauc_gap_ev": 0.848, "bulk_modulus_gpa": 15.748, "shear_modulus_gpa": 7.693, "hse06_gap_between_levels_at_gamma_ev": 0.337, "failures": ["It gave no response to a field. Its gap in r²SCAN is under 0.25 eV, which is too narrow for a finite field."], "structure_from_the_learned_potential": {"cubic_cell_side_angstrom": 14.84, "positions_angstrom": {"Ge": [[9.746, 3.98, 7.092], [11.897, 4.807, 14.736], [13.564, 2.415, 7.36], [0.096, 13.908, 14.743], [5.436, 6.547, 2.981], [1.71, 6.541, 4.178], [5.468, 4.245, 8.118], [13.732, 4.601, 12.219], [12.779, 10.786, 11.396], [1.593, 12.761, 4.271], [11.667, 10.065, 5.239], [11.427, 1.409, 9.412], [10.408, 9.855, 8.831], [1.778, 0.898, 2.547], [13.142, 5.419, 5.514], [5.64, 4.236, 0.251], [1.654, 4.482, 7.143], [13.587, 0.85, 12.498], [0.648, 9.899, 5.452], [8.809, 5.757, 1.17]], "Se": [[10.918, 8.607, 3.516], [0.131, 14.614, 3.824], [11.765, 11.705, 9.453], [5.735, 4.233, 2.642], [3.775, 0.982, 3.848], [1.057, 2.26, 7.782], [12.713, 0.232, 7.787], [13.459, 9.099, 6.433], [11.887, 8.652, 11.845], [2.282, 14.262, 0.738], [9.71, 10.044, 6.588], [1.172, 3.071, 2.007], [4.46, 2.207, 14.697], [4.808, 6.264, 14.163], [5.764, 7.026, 5.273], [13.419, 0.963, 0.008], [11.477, 0.358, 11.554], [0.932, 10.698, 3.21], [3.382, 5.595, 8.33], [10.757, 6.855, 0.261], [12.259, 3.624, 8.996], [14.517, 5.799, 7.433], [2.126, 8.105, 5.987], [13.04, 3.059, 5.137], [0.39, 13.949, 12.35], [14.228, 5.222, 14.493], [14.741, 2.576, 11.387], [11.403, 4.178, 12.472], [2.363, 4.361, 4.897]], "Te": [[5.169, 13.489, 13.324], [8.073, 3.873, 14.293], [1.138, 9.192, 9.071], [4.376, 10.385, 1.33], [3.053, 7.164, 2.05], [7.379, 7.852, 1.779], [11.325, 2.976, 1.688], [1.263, 12.071, 6.771], [0.047, 6.379, 10.684], [2.098, 6.605, 12.49], [0.513, 11.244, 10.889], [7.229, 4.168, 5.825], [5.838, 3.468, 10.926], [10.75, 10.173, 1.501], [8.632, 13.531, 8.781], [5.484, 0.553, 9.664], [7.319, 0.479, 13.026], [5.088, 9.543, 5.331], [6.456, 12.081, 0.58], [5.878, 6.531, 11.622], [10.106, 12.567, 2.89], [12.284, 12.464, 4.565], [7.388, 12.916, 6.305], [8.893, 4.935, 9.507], [6.907, 6.648, 8.716], [4.138, 13.296, 3.651], [4.47, 11.972, 9.61], [3.042, 3.261, 11.207], [10.9, 6.446, 6.391], [9.074, 14.443, 0.111], [3.86, 9.283, 9.584], [11.848, 12.156, 13.483], [8.441, 7.214, 12.454], [9.639, 0.768, 4.175], [7.629, 0.618, 2.321], [4.478, 1.604, 7.303], [14.076, 6.581, 3.364], [2.771, 10.651, 13.811], [8.499, 11.511, 11.914], [2.114, 3.108, 14.412], [7.603, 9.543, 13.723], [8.864, 1.466, 9.038], [4.559, 12.606, 6.823], [3.073, 0.425, 11.054], [7.92, 10.15, 9.644], [9.853, 4.638, 3.291], [7.026, 10.807, 3.873], [7.096, 1.284, 5.729], [11.704, 7.662, 9.419], [0.989, 8.607, 14.12], [13.687, 11.719, 0.636]]}}, "structure_relaxed_by_dft": {"cubic_cell_side_angstrom": 14.902, "positions_angstrom": {"Ge": [[9.789, 3.998, 7.127], [11.941, 4.787, 14.815], [13.637, 2.452, 7.368], [0.066, 13.94, 14.87], [5.429, 6.623, 2.974], [1.688, 6.617, 4.17], [5.491, 4.339, 8.076], [13.787, 4.572, 12.279], [12.885, 10.877, 11.469], [1.604, 12.923, 4.541], [11.671, 10.102, 5.207], [11.556, 1.35, 9.435], [10.55, 9.879, 8.886], [1.775, 0.898, 2.651], [13.187, 5.454, 5.511], [5.652, 4.273, 0.223], [1.637, 4.508, 7.105], [13.724, 0.824, 12.555], [0.646, 9.947, 5.468], [8.824, 5.791, 1.128]], "Se": [[10.711, 8.657, 3.571], [0.233, 14.853, 4.206], [11.945, 11.719, 9.445], [5.628, 4.293, 2.625], [3.869, 1.077, 3.769], [1.07, 2.292, 7.786], [12.839, 0.239, 7.76], [13.491, 9.111, 6.357], [12.038, 8.716, 11.898], [2.185, 14.124, 1.007], [9.781, 10.107, 6.66], [1.253, 3.065, 1.913], [4.576, 2.186, 14.714], [4.784, 6.267, 14.177], [5.687, 7.078, 5.271], [13.474, 0.934, 0.016], [11.643, 0.281, 11.565], [1.02, 10.919, 3.313], [3.371, 5.606, 8.305], [10.834, 6.857, 0.297], [12.326, 3.602, 9.039], [14.555, 5.797, 7.439], [2.076, 8.111, 6.032], [13.048, 3.085, 5.152], [0.537, 14.044, 12.518], [14.272, 5.226, 14.535], [14.874, 2.578, 11.506], [11.459, 4.121, 12.556], [2.338, 4.401, 4.85]], "Te": [[5.042, 13.606, 13.519], [8.093, 3.885, 14.339], [0.97, 9.324, 9.214], [4.477, 10.443, 1.365], [3.07, 7.336, 2.052], [7.414, 7.893, 1.798], [11.268, 2.957, 1.685], [1.256, 11.986, 6.98], [0.043, 6.31, 10.711], [2.034, 6.545, 12.6], [0.543, 11.419, 11.044], [7.237, 4.188, 5.873], [6.068, 3.602, 10.709], [10.799, 10.113, 1.458], [8.617, 13.536, 8.837], [5.535, 0.376, 9.435], [7.189, 0.459, 12.893], [4.996, 9.582, 5.408], [6.525, 12.202, 0.614], [6.009, 6.791, 11.747], [10.08, 12.513, 2.758], [12.306, 12.458, 4.37], [7.335, 12.945, 6.323], [8.891, 5.078, 9.486], [6.898, 6.798, 8.681], [4.17, 13.446, 3.937], [4.502, 11.749, 9.776], [3.337, 3.298, 11.034], [10.953, 6.465, 6.417], [8.947, 14.603, 14.836], [3.688, 9.144, 9.762], [11.87, 12.165, 13.554], [8.533, 7.343, 12.629], [9.543, 0.675, 4.062], [7.516, 0.68, 2.209], [4.476, 1.75, 7.291], [14.111, 6.606, 3.343], [2.904, 10.632, 13.842], [8.487, 11.693, 11.938], [2.175, 2.916, 14.425], [7.557, 9.732, 13.715], [8.983, 1.391, 9.153], [4.53, 12.556, 7.001], [3.38, 0.435, 11.141], [8.061, 10.19, 9.7], [9.815, 4.65, 3.262], [7.039, 10.776, 3.989], [7.159, 1.24, 5.718], [11.848, 7.687, 9.504], [1.031, 8.663, 14.148], [13.74, 11.75, 0.615]]}}, "run_times": ["melt and quench on a learned NEP in LAMMPS, and an anneal on PET-MAD-S 1.6, 6 runs (100 atoms): 719 to 939 s each on 4 vCPUs (AMD EPYC, Intel Xeon).", "r²SCAN+rVV10 relaxation in VASP, 6 runs (100 atoms): 600 to 1,326 s each on 16 vCPUs (AMD EPYC, Intel Xeon).", "r²SCAN response to a field in VASP, with no result: 74 s on 16 vCPUs (Intel Xeon).", "r²SCAN+rVV10 elastic constants in VASP, 6 runs (100 atoms): 806 to 1,618 s each on 16 vCPUs (AMD EPYC, Intel Xeon).", "HSE06 levels in VASP, 4 runs (100 atoms): 198 to 267 s each on 16 vCPUs (AMD EPYC, Intel Xeon).", "r²SCAN optical spectrum in VASP, 4 runs (100 atoms): 490 to 948 s each on 16 vCPUs (AMD EPYC, Intel Xeon).", "r²SCAN response to a field in VASP, 3 runs (100 atoms): 1,541 to 7,610 s each on 16 vCPUs (AMD EPYC, Intel Xeon).", "r²SCAN+rVV10 force constants in VASP, 2 runs (100 atoms): 575 to 734 s each on 16 vCPUs (AMD EPYC, Intel Xeon)."]}